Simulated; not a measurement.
{"formula": "Ba4P2O", "space_group": "I4/mmm", "property": "surface energy and band edges", "of": {"face": "(1 0 1)", "termination": "half a plane of BaO, with Ba at 0.86 Å beneath it as cut"}, "method": {"name": "r²SCAN+rVV10 on a slab, with HSE06 for the band edges that are marked so", "program": "dft", "known_error": "In our tests on ten faces, ionisation energies were on average 0.4 eV off in HSE06 and 0.8 in r²SCAN, and up to 1.1 and 1.7 too low (MgO), and seven faces' affinities 0.3 and 0.4 eV off on average, and up to 0.9 and 1.2; the surface energy is untested."}, "notes": ["The cut leaves half of one plane on each side, and a face that ends in a whole plane can have very different values.", "The cut breaks 13.4 Ba–P (3.42 to 3.67 Å) and 4.5 Ba–O (2.55 to 2.98 Å) bonds per nm², for the two new faces together.", "The slab is bare and stoichiometric. A learned potential (PET-OMat) chose its cut and starting positions, from which r²SCAN+rVV10 relaxed it, with its middle held. A reconstruction may have been missed."], "caution": "The crystal's structure or ground state is in some doubt; see the notes after the results.", "structure": {"cell": {"a": 5.099, "c": 16.866}, "sites": [["Ba", "4c", 0, 0.5, 0], ["Ba", "4e", 0, 0, 0.1768], ["P", "4e", 0, 0, 0.3647], ["O", "2a", 0, 0, 0]], "relaxed_in": "r²SCAN+rVV10", "starting_structure": "a calculated one from the Alexandria database", "slab": {"atoms": 70, "thickness_A": 24.4, "surface_cell": {"a": 5.1, "b": 17.62, "gamma": 90.0}}}, "values": {"surface_energy_J_per_m2": 0.55, "ionisation_energy_eV": 2.22, "electron_affinity_eV": 1.29, "ionisation_energy_hse06_eV": 2.33, "electron_affinity_hse06_eV": 1.05, "gap_at_face_eV": 0.92, "tensile_surface_stress_averaged_over_directions_N_per_m": 0.5, "outer_atoms_move_out_from_slab_middle_A": {"Ba": -0.05, "O": -0.14}}, "ground_state": {"method": "r²SCAN+rVV10", "program": "dft", "energy_above_hull_meV_per_atom": 12, "magnetic_order": "none"}, "notes_on_the_results": {"notes": ["Another cut of this face gives 0.53 J/m², as the mean of its two sides.", "The remaining notes are on the crystal's structure and ground state.", "The crystal lies 12 meV per atom above another structure of this formula, one from the Materials Project in space group Cmce.", "At its size, the gap in r²SCAN+rVV10 is typically 20 to 40% too narrow, by our tests, and can be under half the real one."]}, "run_times": {"this_property": ["The learned potential PET-OMat, first guess at the structure, which DFT may not use (7 atoms): 10 s on 4 vCPUs (AMD EPYC).", "The learned potential PET-OMat, screening and relaxations of candidate slabs, 4 runs (at most 128 atoms): from 33 s (1 face) to 6.5 min (14 faces) on 16 vCPUs, summing to 9.0 min.", "r²SCAN+rVV10 single point, 13 runs: from 9 s (42 atoms, 4 k-points, cell with vacuum) to 98 s (56 atoms, 8 k-points, cell with vacuum) on 16 vCPUs, summing to 8.1 min.", "r²SCAN+rVV10 single point, 8 runs: from 25 s (7 atoms, 144 k-points) to 80 s (21 atoms, 8 k-points, cell with vacuum) on 4 vCPUs (Intel Xeon), summing to 6.3 min.", "r²SCAN+rVV10 relaxation in a fixed cell, 10 runs (cell with vacuum): from 8 s (21 atoms, 25 k-points, 4 steps) to 3.9 min (70 atoms, 10 k-points, 8 steps) on 16 vCPUs, summing to 12 min.", "r²SCAN+rVV10 single point with band energies, 5 runs (cell with vacuum): from 13 s (21 atoms, 36 k-points, bands at 17 k-points) to 1.7 min (84 atoms, 8 k-points, bands at 12 k-points) on 16 vCPUs (AMD EPYC), summing to 5.5 min.", "r²SCAN+rVV10 single point with band energies, 2 runs (7 atoms, bands at 1 k-point): 7 s (64 k-points) and 8 s (147 k-points) on 4 vCPUs (Intel Xeon).", "HSE06 single point with band energies (7 atoms, 64 k-points, bands at 3 k-points): 13 s on 16 vCPUs (AMD EPYC).", "HSE06 single point, 5 runs (cell with vacuum): from 32 s (21 atoms, 8 k-points) to 4.6 min (42 atoms, 4 k-points) on 16 vCPUs, summing to 10 min.", "Together these used 12 vCPU-hours.", "These runs were for 5 cuts of its faces together."]}}